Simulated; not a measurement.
{"formula": "NiRh2Zn", "space_group": "I-4m2", "property": "Bader charges", "method": {"name": "r²SCAN, with Bader's analysis of the density", "program": "our DFT code", "known_error": "In our tests on over 100 crystals, our DFT code's and VASP's mean charges of an element differed by 0.01 e in the median, and by about 0.3 e at most, in perchlorates, where our DFT code's match a calculation with all the electrons."}, "notes": ["A Bader charge is not an oxidation state: in a salt it's usually smaller, and in an alloy it also counts how the atoms share the space.", "Our own script averages the atoms' charges, and gives any maximum of the density on a bond between two like atoms of a non-metal or metalloid to those atoms.", "Electrons between the atoms, as in an electride, count as an atom's unless the density has a maximum there."], "structure": {"cell": {"a": 3.686, "c": 7.526}, "sites": [["Ni", "2a", 0, 0, 0], ["Rh", "2b", 0, 0, 0.5], ["Rh", "2c", 0, 0.5, 0.25], ["Zn", "2d", 0, 0.5, 0.75]], "relaxed_in": "r²SCAN", "starting_structure": "a calculated one from the Alexandria database"}, "values": {"mean_charges_e": {"Ni": 0.08, "Rh": -0.27, "Zn": 0.45}, "mean_basin_volumes_Å3": {"Ni": 11.0, "Rh": 14.9, "Zn": 10.3}}, "ground_state": {"method": "r²SCAN", "program": "our DFT code", "energy_above_hull_meV_per_atom": 66, "magnetic_order": "none"}, "notes_on_the_results": {"notes": ["The remaining notes are on the crystal's structure and ground state.", "Another structure of this formula, one built by analogy with a form of FeRh₂Zn, in space group Fm-3m, lies 36 meV per atom below the crystal."]}, "run_times": {"this_property": ["Our DFT code, r²SCAN single point with Bader charges (4 atoms, 3,888 k-points): 32 s on 4 vCPUs (AMD EPYC)."]}}